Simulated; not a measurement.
{"formula": "C20H14ClNO3", "space_group": "P-1", "property": "effective masses", "method": {"name": "r²SCAN+rVV10 without spin–orbit coupling or phonons, as the bare bands' conductivity masses, averaged over each edge's carriers at 300 K", "program": "The DFT code and BoltzTraP2 26.3.1"}, "notes": ["A carrier's mass is the harmonic mean over directions.", "The distance to the next band is the least at one k-point, among the states within 0.1 eV of the edge.", "A density-of-states mass gives the effective density of states at 300 K, and can lie under the conductivity mass where a band isn't parabolic.", "Values are capped at 50 mₑ. A heavier mass is only rough, and the interpolation's noise can make it far too light.", "Coordinates of k are in the reciprocal axes of the conventional cell.", "The remaining notes are on the crystal's structure and ground state.", "In a crystal of molecules, the gap in r²SCAN+rVV10 was typically 35 to 45% narrower than by G₀W₀ in our tests."], "caution": "The crystal's structure or ground state is in some doubt; see the notes after the results.", "structure": {"cell": {"a": 6.724, "b": 8.624, "c": 14.262, "alpha": 94.5, "beta": 100.71, "gamma": 107.56}, "sites": [["C", "2i", -0.0214, 0.0086, 0.2383], ["C", "2i", 0.0436, 0.1647, 0.1119], ["C", "2i", 0.0826, 0.8881, 0.8222], ["C", "2i", 0.1591, 0.9601, 0.2367], ["C", "2i", 0.1836, 0.2843, 0.9954], ["C", "2i", 0.2251, 0.7323, 0.4956], ["C", "2i", 0.1935, 0.6121, 0.4182], ["C", "2i", 0.2193, 0.3724, 0.919], ["C", "2i", 0.2281, 0.1187, 0.1083], ["C", "2i", 0.2852, 0.0168, 0.1721], ["C", "2i", 0.3186, 0.1968, 0.0335], ["C", "2i", 0.4312, 0.8226, 0.5456], ["C", "2i", 0.4007, 0.3767, 0.8826], ["C", "2i", 0.3682, 0.5805, 0.3914], ["C", "2i", 0.3363, 0.451, 0.3089], ["C", "2i", 0.4372, 0.4675, 0.802], ["C", "2i", 0.4253, 0.3291, 0.5575], ["C", "2i", 0.3936, 0.2076, 0.4814], ["C", "2i", 0.4986, 0.2012, 0.9959], ["C", "2i", 0.4613, 0.7082, 0.0778], ["H", "2i", 0.0891, 0.7561, 0.5169], ["H", "2i", 0.0694, 0.6599, 0.9571], ["H", "2i", 0.0324, 0.5417, 0.3788], ["H", "2i", 0.1329, 0.4952, 0.8272], ["H", "2i", 0.22, 0.8497, 0.8171], ["H", "2i", 0.1977, 0.8786, 0.2859], ["H", "2i", 0.1699, 0.3729, 0.2873], ["H", "2i", 0.2902, 0.3564, 0.5776], ["H", "2i", 0.2328, 0.1368, 0.4422], ["H", "2i", 0.4557, 0.9165, 0.6056], ["H", "2i", 0.3226, 0.7006, 0.1078], ["H", "2i", 0.4258, 0.9804, 0.1712], ["H", "2i", 0.397, 0.8665, 0.9765], ["H", "2i", 0.561, 0.6242, 0.6751], ["O", "2i", 0.0804, 0.4488, 0.8836], ["O", "2i", 0.311, 0.5334, 0.7618], ["O", "2i", 0.3818, 0.5279, 0.2243], ["N", "2i", 0.0178, 0.2628, 0.0422], ["Cl", "2i", 0.1748, 0.0643, 0.6791]], "relaxed_in": "r²SCAN+rVV10", "starting_structure": "a measured one from the Crystallography Open Database"}, "values": {"electron_mass_mₑ": 23, "electron_masses_by_direction_mₑ": {"at 17° from the normal to the ac plane": 14, "at 17° from a": 28, "at 11° from the normal to the ab plane": "over 50"}, "electron_density_of_states_mass_mₑ": 11, "effective_density_of_conduction_states_at_300_K_per_cm3": 9.8e+20, "conduction_bottom_at": "near k = (0.14, 0.28, 0.06)", "distance_to_the_next_conduction_band_eV": 0.01, "hole_mass_mₑ": 10, "hole_masses_by_direction_mₑ": {"at 9° from [1−10]": 4.2, "at 24° from [110]": 18, "normal to the ab plane": "over 50"}, "hole_density_of_states_mass_mₑ": 11, "effective_density_of_valence_states_at_300_K_per_cm3": 8.7e+20, "valence_top_at": "near k = (0.14, 0.28, 0.06)", "distance_to_the_next_valence_band_eV": 0.02}, "ground_state": {"method": "r²SCAN+rVV10", "program": "dft", "energy_above_hull_meV_per_atom": 223, "magnetic_order": "none"}, "notes_on_the_results": {"notes": ["Electrons, whose edge lies at a point near k = (0.14, 0.28, 0.06): 13.5 mₑ at 17° from the normal to the ac plane, 28.3 at 17° from a and 50 at 11° from the normal to the ab plane, with a harmonic mean of 23.1. Their density-of-states mass, with all bands and valleys, is 11.5 mₑ. At the edge's own wavevector, the next band lies 0.21 eV higher. Among the states within 0.1 eV of the edge, that vertical distance falls to about 0.01 eV.", "Holes, whose edge lies at a point near k = (0.14, 0.28, 0.06): 4.18 mₑ at 9° from [1−10], 18.3 at 24° from [110] and 3200 normal to the ab plane, with a harmonic mean of 10.2. Their density-of-states mass, with all bands and valleys, is 10.7 mₑ. At the edge's own wavevector, the next band lies 0.18 eV lower. Among the states within 0.1 eV of the edge, that vertical distance falls to about 0.02 eV.", "The remaining notes are on the crystal's structure and ground state.", "The crystal's relaxation moved far from the starting structure.", "Its volume ends 7% smaller than in the measured structure from which it began. The calculation leaves out thermal and zero-point expansion."], "on_the_method": {"known_error": "We have no test on crystals of molecules or on bands as narrow as its electrons' and holes', whose masses depend strongly on the functional, and whose real carriers often hop as small polarons."}}, "run_times": {"this_property": ["r²SCAN+rVV10 single point with band energies, 6 runs (78 atoms, 18 k-points): from 17 s (bands at 2 k-points) to 3.0 min (bands at 320 k-points) on 16 vCPUs (Intel Xeon), summing to 10 min.", "BoltzTraP2, band interpolation and Boltzmann transport (78 atoms, 5 bands, 417 irreducible k-points): 4 s on 4 vCPUs (AMD EPYC).", "Together these used 2.8 vCPU-hours."]}}